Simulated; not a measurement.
{"formula": "FeP4", "space_group": "P2_1/c", "property": "relaxed structure and ground state", "method": {"name": "AM05", "program": "VASP 6.6.1", "in_general": "The crystal is relaxed with density functional theory in VASP, a plane-wave PAW code, using AM05, a GGA functional, with spin. DFT starts from a learned potential's guess (PET-MAD or PET-OMat) where that lies near the starting structure, and from the starting structure too where the guess goes far. A few collinear magnetic orders are tried wherever a moment survives, and the relaxation keeps the starting symmetry unless such an order lowers it. All this is at 0 K, for perfectly ordered crystals, without zero-point energy, spin–orbit coupling, a Hubbard U or long-range dispersion forces. VASP gives the energies, forces and stresses, and our own optimiser moves the atoms and the cell, with the stress corrected for the finite cutoff."}, "values": {"volume_Å3_per_atom": 13.96, "density_g_per_cm3": 4.28, "formation_energy_eV_per_atom": -0.486, "band_gap_eV": 0.91, "least_direct_gap_eV": 0.95, "magnetic_order": "none"}, "structure": {"cell": {"a": 4.559, "b": 13.525, "c": 6.93, "beta": 101.46}, "sites": [["Fe", "2a", 0, 0, 0], ["Fe", "4e", 0.1418, 0.1705, 0.382], ["P", "4e", 0.0672, 0.7252, 0.8645], ["P", "4e", 0.192, 0.5546, 0.2502], ["P", "4e", 0.2618, 0.6121, 0.6937], ["P", "4e", 0.3426, 0.1067, 0.1475], ["P", "4e", 0.367, 0.0564, 0.5696], ["P", "4e", 0.4925, 0.2201, 0.9684]], "relaxed_in": "AM05", "starting_structure": "a calculated one from the Materials Project", "before_relaxation": {"space_group": "P2_1/c", "cell": {"a": 4.608, "b": 13.618, "c": 6.985, "beta": 101.53}, "sites": [["Fe", "2a", 0, 0, 0], ["Fe", "4e", 0.1422, 0.1695, 0.3813], ["P", "4e", 0.0733, 0.7249, 0.8643], ["P", "4e", 0.1967, 0.5535, 0.2505], ["P", "4e", 0.264, 0.613, 0.6954], ["P", "4e", 0.3458, 0.1073, 0.1465], ["P", "4e", 0.3687, 0.0559, 0.5707], ["P", "4e", 0.4926, 0.2193, 0.9687]]}}, "notes_on_the_results": {"notes": ["Relaxed FeP₄: space group P2_1/c, 30 atoms in the primitive cell, 13.96 Å³ per atom, 4.28 g/cm³", "Neighbours: Fe1 and Fe2 have 6 P at 2.14 to 2.28 Å [FeP₆ octahedron, angles 77 to 103°]. P1, P2 and P4 have 2 P at 2.17 to 2.23 Å and 2 Fe at 2.19 to 2.28 Å. P3, P5 and P6 have 1 Fe at 2.14 to 2.21 Å and 3 P at 2.17 to 2.28 Å. The shortest Fe–Fe distance is 3.47 Å.", "Formation energy: −0.486 eV per atom, from hcp Fe (space group P6_3/mmc, antiferromagnetic in AM05, unlike the real metal; AM05 puts this form 46 meV per atom lower than bcc Fe) and black P (space group Cmce; measured enthalpies usually start from red P or else from white P, which lies higher).", "Magnetism: no moments survive from a start with parallel spins.", "Band gap (AM05): 0.91 eV, indirect, from a point near k = (0.19, 0, −0.41) to a point near k = (0.2, 0, −0.26). At their nearest, the two edges' k-points lie 0.14 Å⁻¹ apart. The least direct gap is 0.95 eV, at a point near k = (0.22, 0, −0.33). Here k is in the reciprocal axes of the conventional cell."]}, "run_times": {"this_calculation": ["The learned potential PET-OMat, first guess at the structure, which DFT may not use (30 atoms): 12 s on 4 vCPUs (AMD EPYC).", "VASP, AM05 single point, 2 runs (30 atoms): 2.2 min (12 k-points, spin-polarised, light settings) and 3.1 min (56 k-points) on 32 vCPUs (AMD EPYC).", "The learned potential PET-OMat, finite-difference Hessian to precondition DFT's relaxation, 2 runs (30 atoms): 12 to 15 s each on 4 vCPUs.", "VASP, AM05 relaxation, 2 runs (30 atoms): 4.3 min (12 k-points, 4 steps) and 12 min (56 k-points, 5 steps) on 32 vCPUs (AMD EPYC).", "VASP, AM05 single point with band energies (30 atoms, 56 k-points, bands at 157 k-points): 21 min on 32 vCPUs (AMD EPYC).", "Together these used 22 vCPU-hours."]}}